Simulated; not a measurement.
{"formula": "Ca2NiSn6", "space_group": "Amm2", "property": "optical response and colour of a metal", "method": {"name": "r²SCAN", "program": "dft", "known_error": "In our tests on 21 metals, its reflectance near 633 nm missed the measured one by 4 percentage points in the median, but by 19 to 28 in copper, TiN and AuAl₂, and in an earlier test by 38 in VN."}, "notes": ["The spectrum is that of independent particles, without local fields or spin–orbit coupling. The free electrons' damping isn't calculated, but taken as 0.1 eV. The transitions between bands are smeared by 0.1 eV, and their lifetimes, which would smooth peaks and dips, are left out.", "A reflectance is a flat surface's at normal incidence, and the colour is that of its mirror reflection in daylight. They and ε are means over polarisations. The film is free-standing and has that mean ε, and the sunlight is AM1.5G. The sphere is far smaller than the wavelength, and a value for a range is a mean over photon energy.", "The lowest plasmon is taken as the first energy at which ε₁ rises through zero with an ε₂ under 2, or under 5 if that zero is sharp. The strongest peak of energy loss can lie far higher. Over 8 eV ε₁ often grazes zero, so the plasmon can be many eV wide, and another zero could have counted. Its energy hasn't been tested against measurement.", "The remaining notes are on the crystal's structure and ground state.", "r²SCAN puts grey tin, the reference for Sn, about 0.1 eV per atom too far below white tin, the metal (against the real difference in Mehl et al., arXiv:2010.07168). So a metal's formation energy can be about 0.1 eV too high for each Sn atom, as our fit to measured intermetallics also finds, with a wide scatter. That changes its energy above the hull only where elemental Sn is a competing phase."], "values": {"unscreened_plasma_energy_of_free_electrons_eV": 4.59, "least_unscreened_plasma_energy_over_polarisations_eV": 2.24, "polarisation_of_plasmon_and_onset": "along a", "lowest_plasmon_eV": 13.4, "interband_onset_eV": null, "reflectance_percent": {"450 nm": 53, "550 nm": 57, "633 nm": 59, "650 nm": 59}, "permittivity_at_633_nm": {"ε1": -2.1, "ε2": 19}, "interband_ε2": {"0.5 eV": 51, "0.75 eV": 35, "1 eV": 35, "1.25 eV": 28, "1.5 eV": 21, "2 eV": 19, "3 eV": 12, "5 eV": 6.1}, "plasmonic_quality_−ε1/ε2_at_633_nm": 0.11, "colour_CIELAB": {"L*": 81, "a*": 0, "b*": 4, "C*": 4}, "sunlight_absorbed_by_an_opaque_piece_percent": 38, "daylight_through_a_10_nm_film_percent": 24, "width_of_hyperbolic_range_eV": 0.0, "absorption_of_a_small_sphere_in_water_um2_per_um3": {"400 to 700 nm": 18, "700 to 1350 nm": 4.7}, "mean_interband_ε2_from_800_to_2500_nm": 33}, "structure": {"cell": {"a": 4.456, "b": 4.415, "c": 23.9}, "sites": [["Ca", "2a", 0, 0, 0], ["Ca", "2a", 0, 0, 0.3387], ["Ni", "2b", 0.5, 0, 0.5576], ["Sn", "2a", 0, 0, 0.6097], ["Sn", "2a", 0, 0, 0.7307], ["Sn", "2b", 0.5, 0, 0.1102], ["Sn", "2b", 0.5, 0, 0.2319], ["Sn", "2b", 0.5, 0, 0.454], ["Sn", "2b", 0.5, 0, 0.8785]], "relaxed_in": "r²SCAN", "starting_structure": "a calculated one from the Alexandria database"}, "ground_state": {"method": "r²SCAN", "program": "dft", "energy_above_hull_meV_per_atom": 42, "magnetic_order": "none"}, "notes_on_the_results": {"notes": ["The free electrons' plasma energy is 4.59 eV (5.6 along a, 5.2 along b and 2.2 along c). The plasmon is given for light polarised along a, where the crystal conducts best. With the transitions between bands, the lowest plasmon lies at 13.40 eV, where that polarisation's ε₁ rises through zero and ε₂, with the free electrons' part, is 0.30.", "For light polarised along a, the ε₂ of the transitions between bands is already over 1 at 0.3 eV, the lowest energy that is looked at, so no onset is given. A clear window, in which it stays under 1 just above the plasmon, is looked for only where the plasmon lies under 5 eV.", "At 633 nm, by axis, ε is −7.4 + 13i along a, −7.3 + 20i along b and 8.4 + 25i along c. Depending on the polarisation, it reflects 61% along a, 62% along b and 54% along c, a contrast of 8 points.", "The absorption of a small sphere of it in water has no strong, clear peak between 0.5 and 5 eV, but rises to 83 μm² per μm³ by 5 eV. The sphere's plasmon needs ε₁ near −3.5 and a small ε₂.", "From 0.52 eV to 2.19 eV, ε₁ is negative for one polarisation and positive for another. But to count as hyperbolic it has to be larger in size than ε₂ in both, and no such range is 0.05 eV wide. Within that stretch it comes nearest at 1.00 eV, where ε is −21 + 39i along a, −16 + 46i along b and 12 + 27i along c."]}, "run_times": {"this_property": ["r²SCAN single point with independent-particle optics (9 atoms, 240 k-points, 143 bands, k·p interpolation between the k-points): 3.8 min on 4 vCPUs (AMD EPYC)."]}}